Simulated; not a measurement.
{"material": "YIr₂ on 4H-SiC(000-1)", "family": "contacts to silicon carbide", "design": {"semiconductor": "4H-SiC", "face": "(000-1)", "contact": "YIr2"}, "name": "YIr₂ on 4H-SiC(000-1)", "semiconductor": "4H-SiC", "semiconductor_face": "(000-1)", "contact": "YIr2", "contact_structure": "relaxed from COD 2310885", "contact_space_group": "Fd-3m", "spin": "none, so any magnetic order is left out", "terminating_element": null, "segregated_element": null, "method": "Periodic cells of alternating semiconductor and contact, each with two interfaces and its own orientation of the contact, which takes the strain. The learned potential PET-MAD chose each cell's endings and arrangement. Our DFT code then relaxed all but the semiconductor's middle in r²SCAN (PAW, 480 eV). A barrier joins r²SCAN's Fermi level to the bulk's HSE06 band edges through the electrostatic potential in that middle, with spin–orbit coupling in the valence edge. It is the named face's, and the interface energy is the mean of that face's and the opposite one's. The interface energy is against the bulk semiconductor and the strained contact, whose strain energy is the learned potential's, at the chemical potentials given, which are in the middle of any range that is left free, and against the pure element for any added atoms. That with no reservoir has each cell at the potentials that favour it least, of those that the two crystals allow. A relaxation has settled once its forces are under 0.12 eV/Å and the next step promises under 0.03 eV, or once they are under 0.35 eV/Å and two steps have gained under 0.03 eV.", "check_against_measurements": {"summary": "This method failed its comparison with measurements on such contacts. Against 8 published barriers of cleanly laid or reacted contacts on bare 6H-SiC, it was 0.39 eV off (root mean square), and 0.18 eV too high on average. Seven more, on oxygen-covered 3C-SiC, were 0.71 eV too low. Over all 15, the difference between two contacts was 0.51 eV off, which is worse than the 0.41 eV of predicting none, and had the right sign in only 12 of 23 pairs that differ by 0.2 eV or more. Most compounds, and interface energies, are unchecked. The calculated gaps are 0.11 to 0.14 eV under the measured ones in Hara's thesis (Kyoto University). So these values are this method's, and aren't known to be a real contact's.", "properties": {}}, "notes": ["with one cell, the barrier is that of the arrangement found, and another search could give a different one", "on this polar face the barrier is rough, as the potential's slope in the semiconductor's middle is followed in a straight line to the face", "every interface is clean and at 0 K; the search lets the outer 3 to 4 Å of each crystal mix, which for a reactive metal can take up most or all of the contact, as that may be only 11 Å thick", "the search is short and can miss the lowest arrangement, and the barriers have no image lowering or band bending", "the k-mesh is shifted to leave out the zone's centre, so states at a band's very edge aren't sampled; a negative barrier means that the Fermi level lies in the band, and its size is rough", "VASP supplied the band edges' small steps from the k-mesh to the true extrema, and the spin–orbit shift", "the search could add or remove outer atoms, so the element that meets the contact needn't be the one that usually ends this face"], "electron_barrier_eV": 1.25, "hole_barrier_eV": 1.89, "hse06_band_gap_eV": 3.14, "interface_energy_J_per_m2": 1.27, "interface_energy_with_no_reservoir_J_per_m2": 1.62, "values_are": "means over the cells", "cells_without_a_result": 0, "barrier_standard_error_eV": 0.27, "barrier_standard_error_is": "from the 0.27 eV by which such a contact's cells usually scatter", "chemical_potentials_against_the_elements_eV": {"Si": -0.36, "C": -0.36, "Y": -1.33, "Ir": -0.66}, "cells": [{"contact_face": "(111)", "contact_strains_percent": [-0.1, -0.1], "area_angstrom2": 24.6, "formula": "C24Ir16Si27Y8", "electron_barrier_eV": 1.25, "hole_barrier_eV": 1.89, "interface_energy_J_per_m2": 1.27, "rough_electron_barrier_at_the_opposite_face_eV": 1.61, "k_mesh": [6, 6, 1], "largest_force_eV_per_angstrom": 0.118, "relaxation_settled": true, "thickest_mixed_layer_angstrom": 0.0, "contact_atoms": 24, "contact_atoms_over_3.6_angstrom_from_the_semiconductors": 17, "structure_from_the_learned_potential": {"lattice_angstrom": [[4.614, 2.664, 0.0], [-4.614, 2.664, 0.0], [-0.004, -1.784, 39.372]], "species": ["Ir", "Ir", "Ir", "Y", "Y", "Ir", "Si", "Si", "Si", "C", "C", "C", "Si", "Si", "Si", "C", "C", "C", "Si", "Si", "Si", "C", "C", "C", "Si", "Si", "Si", "C", "C", "C", "Si", "Si", "Si", "C", "C", "C", "Si", "Si", "Si", "C", "C", "C", "Si", "Si", "Si", "C", "C", "C", "Si", "Si", "Si", "C", "C", "C", "Si", "Si", "Si", "Ir", "Ir", "Ir", "Y", "Ir", "Y", "Ir", "Ir", "Ir", "Y", "Ir", "Y", "Ir", "Ir", "Ir", "Y", "Ir", "Y"], "cartesian_positions_angstrom": [[-2.311, 2.194, -14.967], [-0.026, 0.925, -14.957], [2.346, 2.242, -14.961], [0.004, 3.562, -13.394], [-3.074, 3.559, -12.621], [-1.54, 0.902, -12.508], [-1.476, 2.496, -10.447], [4.441, 2.696, -10.446], [1.653, 2.806, -10.446], [-3.074, 3.555, -9.956], [-0.0, 3.553, -9.863], [3.079, 3.553, -9.544], [-3.076, 3.554, -7.953], [-0.0, 3.554, -7.91], [3.077, 3.553, -7.748], [-3.1, 1.798, -7.26], [0.03, 1.79, -7.258], [-1.543, 4.41, -7.258], [0.018, 1.784, -5.354], [1.524, 4.452, -5.356], [-1.54, 4.424, -5.354], [1.539, 0.889, -4.714], [-1.538, 0.89, -4.742], [0.0, 3.553, -4.72], [1.538, 0.888, -2.832], [-1.538, 0.888, -2.832], [0.0, 3.552, -2.832], [-1.538, 2.664, -2.209], [0.0, 0.0, -2.209], [1.538, 2.664, -2.209], [-1.538, 2.664, -0.315], [0.0, 0.0, -0.315], [1.538, 2.664, -0.315], [1.538, 0.888, 0.315], [-1.538, 0.888, 0.315], [0.0, 3.552, 0.315], [1.538, 0.888, 2.203], [-1.538, 0.888, 2.203], [0.0, 3.552, 2.203], [0.0, 1.776, 2.826], [1.538, 4.44, 2.826], [-1.538, 4.44, 2.826], [0.001, 1.775, 4.722], [1.537, 4.439, 4.716], [-1.538, 4.44, 4.716], [1.542, 0.884, 5.355], [-1.542, 0.886, 5.355], [-0.001, 3.555, 5.355], [-0.001, 3.556, 7.24], [-3.07, 3.546, 7.24], [3.069, 3.546, 7.24], [-0.001, 0.008, 7.868], [1.529, 2.656, 7.867], [-1.529, 2.656, 7.869], [1.208, 2.488, 9.723], [-1.22, 2.461, 9.724], [0.018, 0.37, 9.724], [2.66, 3.292, 11.25], [-0.018, 4.035, 11.253], [-2.646, 3.314, 11.256], [0.0, 1.772, 13.008], [3.074, 1.775, 13.483], [-3.074, 1.773, 14.027], [-0.764, 3.113, 15.672], [-0.775, 0.445, 15.676], [1.542, 1.766, 15.68], [-3.075, 1.776, 17.302], [0.0, 1.777, 17.864], [3.077, 1.776, 18.395], [0.765, 0.442, 20.042], [0.773, 3.112, 20.044], [-1.54, 1.779, 20.051], [3.074, 1.778, 21.673], [-3.079, 1.778, 22.264], [-0.0, 1.778, 22.744]]}, "structure_relaxed_in_r2scan": {"lattice_angstrom": [[4.614, 2.664, 0.0], [-4.614, 2.664, 0.0], [-0.007, -1.785, 39.33]], "species": ["Ir", "Ir", "Ir", "Y", "Y", "Ir", "Si", "Si", "Si", "C", "C", "C", "Si", "Si", "Si", "C", "C", "C", "Si", "Si", "Si", "C", "C", "C", "Si", "Si", "Si", "C", "C", "C", "Si", "Si", "Si", "C", "C", "C", "Si", "Si", "Si", "C", "C", "C", "Si", "Si", "Si", "C", "C", "C", "Si", "Si", "Si", "C", "C", "C", "Si", "Si", "Si", "Ir", "Ir", "Ir", "Y", "Ir", "Y", "Ir", "Ir", "Ir", "Y", "Ir", "Y", "Ir", "Ir", "Ir", "Y", "Ir", "Y"], "cartesian_positions_angstrom": [[-2.319, 2.208, -14.959], [-0.006, 0.914, -14.958], [2.329, 2.227, -14.952], [-0.0, 3.558, -13.391], [-3.075, 3.558, -12.568], [-1.534, 0.895, -12.556], [-1.466, 2.513, -10.447], [4.444, 2.679, -10.449], [1.634, 2.806, -10.447], [-3.077, 3.554, -9.944], [0.0, 3.554, -9.819], [3.076, 3.554, -9.557], [-3.074, 3.553, -7.955], [-0.0, 3.554, -7.903], [3.076, 3.553, -7.764], [-3.094, 1.796, -7.248], [0.027, 1.784, -7.249], [-1.545, 4.416, -7.247], [0.016, 1.781, -5.357], [1.525, 4.453, -5.356], [-1.543, 4.424, -5.355], [1.536, 0.889, -4.708], [-1.539, 0.889, -4.735], [-0.0, 3.552, -4.715], [1.538, 0.888, -2.832], [-1.538, 0.888, -2.832], [0.0, 3.552, -2.832], [-1.538, 2.664, -2.209], [0.0, 0.0, -2.209], [1.538, 2.664, -2.209], [-1.538, 2.664, -0.315], [0.0, 0.0, -0.315], [1.538, 2.664, -0.315], [1.538, 0.888, 0.315], [-1.538, 0.888, 0.315], [0.0, 3.552, 0.315], [1.538, 0.888, 2.203], [-1.538, 0.888, 2.203], [0.0, 3.552, 2.203], [0.0, 1.776, 2.826], [1.538, 4.44, 2.826], [-1.538, 4.44, 2.826], [0.0, 1.776, 4.727], [1.538, 4.439, 4.721], [-1.538, 4.44, 4.721], [1.542, 0.885, 5.356], [-1.542, 0.886, 5.356], [-0.0, 3.556, 5.356], [0.002, 3.559, 7.248], [-3.069, 3.55, 7.248], [3.072, 3.55, 7.248], [0.002, 0.011, 7.871], [1.532, 2.66, 7.872], [-1.527, 2.66, 7.871], [1.198, 2.472, 9.736], [-1.203, 2.466, 9.736], [0.004, 0.391, 9.737], [2.639, 3.293, 11.263], [-0.012, 4.056, 11.26], [-2.634, 3.307, 11.26], [0.004, 1.775, 12.97], [3.078, 1.785, 13.483], [-3.077, 1.776, 14.006], [-0.784, 3.108, 15.662], [-0.767, 0.438, 15.655], [1.544, 1.774, 15.668], [-3.081, 1.775, 17.273], [-0.001, 1.778, 17.834], [3.081, 1.777, 18.392], [0.768, 0.44, 20.009], [0.776, 3.104, 20.01], [-1.545, 1.778, 20.007], [3.068, 1.773, 21.673], [-3.087, 1.774, 22.188], [-0.004, 1.773, 22.69]]}}], "notes_on_the_results": {"notes": ["the search could add or remove atoms at the chemical potentials given, as if from a reservoir, and the interface energy includes what that gained; had the two crystals been their only source, with pure elements left over, the same cells would give 1.62 J/m², or less if those elements reacted in turn"]}, "run_times": ["structure search with the learned potential PET-MAD (75 atoms): 330 s on 16 vCPUs (AMD EPYC).", "r²SCAN relaxation in our DFT code (75 atoms): 63 s on 16 vCPUs (AMD EPYC).", "r²SCAN single point in our DFT code (75 atoms): 137 s on 16 vCPUs (AMD EPYC)."]}